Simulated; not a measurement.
{"property": "binding energies and charge levels of a defect pair", "host": "rutile SnO₂", "formula": "SnO2", "space_group": "P4_2/mnm", "defect": "Sb on a site of Sn next to an interstitial H", "symbol": "Sb_Sn–H_i", "method": "The defects' values and the gaps are calculated by DFT, and not measured. The main ones are the hybrid HSE06's, with PBE0's and r²SCAN's beside them where those were obtained. The program is the DFT code, a plane-wave PAW code, at 420 eV, with one mean-value k-point in each supercell. In every functional the cell is held at r²SCAN's lattice, and the host's sites and the distances between them are r²SCAN's. At each charge r²SCAN relaxed many starts in the small cell (sites, bonds made or broken, spins and random moves), and the best of those in the main cell. HSE06 then relaxed the best few at the charges that might be stable, with further starts where a carrier might settle on one atom. PBE0, whose gap is wider, relaxed HSE06's lowest states again. Charged cells have Kumagai and Oba's correction (Phys. Rev. B 89, 195205), by our own code, with the static permittivity. Band edges are the perfect crystal's in the same functional, a hybrid's from a coarse mesh plus r²SCAN's change to a fine one, and they aren't shifted to the measured gap. As a check of the size, r²SCAN's lowest structures were relaxed again in the large cell. There is no spin–orbit coupling, dispersion term or vibrational energy. Each run's spin is collinear and fixed. Open shells with no net spin were tried only on dangling bonds in a covalent crystal, or where some moments had turned over by themselves. Holes on separate anions were mostly tried only with parallel spins, so their net spin is undecided.", "known_error": "Against 60 measured levels of pairs, most of them in Si and none a deep one in an oxide, this method's HSE06 missed by 0.09 eV on average and by at most 0.42, so close levels or spins may be in the wrong order, and 14 of the 60 came out metastable or at or beyond a band's edge. Against 18 measured binding energies HSE06 missed by 0.21 eV on average and by at most 0.74, nearly always binding too strongly. Other functionals' values weren't checked against measurements. Levels in wide-gap oxides and nitrides are probably less sure, since they move with the share of exact exchange. The large cell moved about 95% of r²SCAN's levels and bindings by 0.09 eV or less, though it tends to move a layered host's further. Searching 61 defects again, with three times the random moves, found a lower state in HSE06 for 5 of them, by 0.2 to 0.5 eV, and at 7 of 183 stable charges.", "definitions": "The two parts are nearest neighbours of their kinds of site, and an interstitial lies beside its partner or on an atom beside it. A binding energy is the separate parts' energy less the pair's, so it's positive where they attract. At a fixed charge the parts share it in the cheapest way that their counted states allow, which may leave a hole (h⁺) or an electron (e⁻) to the crystal. At a given Fermi level each has its own stable charge, and electrons come and go at that level. A neutral defect is the lowest of its neutral state and its charged ones with their carriers given to the crystal, at the band's edge or self-trapped. Each charge has the lowest sites, shape and spin that were found for it, so a level may join states on unlike sites. Levels are thermodynamic. Stable charges, structures and unlabelled values are HSE06's. A level at or just beyond an edge is of a localised state, and may lie inside the real gap, above all where HSE06's is too narrow. Another functional's values are for the same charges, from its own valence band, and may lie outside its own gap. They're left out where no such state was obtained in it, or its lowest isn't counted. A state isn't counted if a carrier has over 30% of its weight spread on the far half of the atoms, so shallow, hydrogen-like levels are missing, and such a donor or acceptor shows as charged across the gap. Nor is one in which the host breaks down at an extreme charge, by joining its anions with more holes than the parts bring or by further atoms leaving their sites, though most that have a milder charge's shape do count, as do most pairs with v_O at +2. Such states weren't searched in full. A state's energy is its cell's less the perfect cell's, with its electrons exchanged at the valence band's top and no reservoir for its atoms. Its nearest atoms are in Å from its middle. An atom's moment is the spin in its share of the cell, which can be a neighbour's dangling bond's. A small v is a vacancy.", "notes_with_values_in_HSE06_unless_they_name_another_method": [], "band_gap_eV": {"HSE06": 2.84, "PBE0": 3.55, "r2SCAN": 1.77}, "binding_energies": {"at_fixed_charge": [{"reaction": "Sb_Sn(+1) + H_i(+1) → Sb_Sn–H_i(+2)", "binding_eV": {"HSE06": -0.36, "PBE0": -0.36, "r2SCAN": -0.36, "r2SCAN_in_the_large_cell": -0.36}}], "by_fermi_level_in_HSE06": [{"fermi_level": "the valence band's top", "reaction": "Sb_Sn(+1) + H_i(+1) → Sb_Sn–H_i(+2)", "binding_eV": {"HSE06": -0.36}}, {"fermi_level": "mid-gap", "reaction": "Sb_Sn(+1) + H_i(+1) → Sb_Sn–H_i(+2)", "binding_eV": {"HSE06": -0.36}}, {"fermi_level": "the conduction band's bottom", "reaction": "Sb_Sn(+1) + H_i(+1) → Sb_Sn–H_i(+2)", "binding_eV": {"HSE06": -0.36}}], "between_neutral_defects_in_HSE06": {"binding_eV": {"HSE06": -0.36}, "with_their_carriers_in_the_crystal": ["Sb_Sn–H_i(+2)", "Sb_Sn(+1)", "H_i(+1)"]}}, "stable_charges_in_HSE06": [2], "charge_transition_levels": [], "parts_alone": {"Sb_Sn": {"stable_charges_in_HSE06": [1], "charge_transition_levels": []}, "H_i": {"stable_charges_in_HSE06": [1], "charge_transition_levels": []}}, "states": [{"method": "HSE06", "charge": 2, "stable_for_fermi_levels_eV": [0.0, 2.84], "net_spin_μB": 0, "structure": "One Sb lies on a 6-fold site of Sn, with 6 O at 1.97 to 2.02 Å. One H lies between the sites, with 1 O at 0.98 Å. Those two atoms are 2.68 Å apart.", "energy_eV": {"HSE06": -480.331}, "of_which_Kumagai_Oba_correction_eV": 0.653, "nearest_atoms": ["Sb 1.31 -0.25 0.00", "H -1.31 0.25 0.00", "O -1.93 1.02 0.00", "O 2.69 1.16 0.00", "O 2.16 -1.17 -1.54", "O 2.16 -1.17 1.54", "O -0.20 -1.58 0.00", "O 0.36 0.67 -1.52", "O 0.36 0.67 1.52", "Sn -3.66 -0.35 0.00", "O -2.59 -1.18 -1.56", "O -2.59 -1.18 1.56", "Sn -1.08 2.21 -1.65", "Sn -1.08 2.21 1.65"], "next_state_found": {"method": "HSE06", "higher_by_eV": {"HSE06": 0.19}, "net_spin_μB": 0, "structure": "One H lies between the sites, with 1 O at 0.98 Å. One Sb lies on a 6-fold site of Sn, with 6 O at 1.93 to 2.14 Å and 1 H at 2.42 Å. Those two atoms are 2.42 Å apart."}}], "search": {"charges_tried": [0, 1, 2], "r2SCAN_relaxations_in_the_small_cell": 189, "r2SCAN_relaxations_in_the_main_cell": 11, "HSE06_relaxations": 3}, "host_crystal": {"lattice": "relaxed in r²SCAN", "primitive_cell_Å": ["0.0000 0.0000 3.2003", "4.7600 0.0000 0.0000", "0.0000 4.7600 0.0000"], "atoms_Å": ["Sn 0.0000 0.0000 0.0000", "Sn 2.3800 2.3800 1.6002", "O 1.4560 1.4560 0.0000", "O 3.3040 3.3040 0.0000", "O 0.9240 3.8361 1.6002", "O 3.8361 0.9240 1.6002"], "static_permittivity_in_r2SCAN_xx_yy_zz": [11.9, 11.9, 9.6], "supercells": {"small": {"atoms": 72, "nearest_image_Å": 9.6}, "main": {"atoms": 120, "nearest_image_Å": 12.4, "matrix": [[-2, 2, -1], [2, -1, -2], [-2, -2, 1]], "k_point": [0.188, -0.23, 0.25]}, "large": {"atoms": 288, "nearest_image_Å": 16.5}}}, "run_times": ["search of many r²SCAN relaxations, four at a time, in the small cell, 7 runs (72 to 73 atoms): 563 to 1,164 s each on 16 vCPUs (AMD EPYC).", "r²SCAN relaxation, in the main cell, 12 runs: 30 to 143 s each on 8 vCPUs (AMD EPYC, Intel Xeon).", "HSE06 band edges, in the primitive cell (6 atoms): 9 s on 32 vCPUs (AMD EPYC).", "r²SCAN band edges, in the primitive cell, 2 runs (6 atoms): 8 s each on 32 vCPUs (AMD EPYC).", "HSE06 relaxation, in the main cell, 4 runs: 6 s each on one H100.", "r²SCAN relaxation, in the large cell, 2 runs: 4 to 6 s each on one H100.", "PBE0 relaxation, in the main cell, 2 runs: 5 to 6 s each on one H100.", "PBE0 band edges, in the primitive cell (6 atoms): 8 s on 32 vCPUs (AMD EPYC)."]}